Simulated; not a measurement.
{"formula": "CsMgCrF6", "space_group": "P312", "property": "relaxed structure and formation energy", "method": {"name": "r²SCAN+U (U = 1 eV on Cr)", "program": "dft", "known_error": "On oxides and halides with a U in our tests, it missed measured formation enthalpies by 0.03 eV per atom and volumes by 1% on average. Its competing phases and elements may have used any of our builds. Put on one zero, their energies agreed within 0.13 meV per atom in nine of ten, but about one magnetic run in fifty ended in another state."}, "notes": ["A learned potential took the relaxation's first steps, and DFT finished it. No distortion of lower symmetry was looked for, except any that an order of spins or orbitals brings, so the crystal may be unstable against one.", "The hull is built from a list of measured and predicted phases of these elements, in the same method. Most of those were relaxed by a learned potential and then loosely by DFT, which in a few left the potential's cell as it was.", "The energies of the metals with a U, and of O₂, F₂ and Cl₂, each have a shift that is fitted to measured formation enthalpies.", "In our tests on fluorides of Cr and Co, the method favoured the metal's higher valence by about 0.2 eV per metal atom, which bears on the energy above the hull.", "The formation energy is relative to bcc Cs, hcp Mg, Cr's fitted energy and F₂'s fitted energy.", "Our list of phases has no other structure of this formula, so none was compared.", "In our tests on five chlorides and bromides, the gap in r²SCAN with a U was up to 1.5 eV too narrow. We have tested no fluoride, whose gap may be several eV too narrow.", "r²SCAN+U can choose the wrong magnetic order, or give one to a crystal that really has none."], "caution": "Some of these results are doubtful; see the notes after them.", "structure": {"cell": {"a": 5.239, "c": 6.565}, "sites": [["Cs", "1a", 0, 0, 0], ["Mg", "1d", "1/3", "2/3", 0.5], ["Cr", "1f", "2/3", "1/3", 0.5], ["F", "6l", 0.3834, 0.0108, 0.3374]], "relaxed_in": "r²SCAN+U (U = 1 eV on Cr)", "before_relaxation": {"source": "a calculated one from the Alexandria database", "space_group": "P312", "cell": {"a": 5.354, "c": 6.556}, "sites": [["Cs", "1a", 0, 0, 0], ["Mg", "1d", "1/3", "2/3", 0.5], ["Cr", "1f", "2/3", "1/3", 0.5], ["F", "6l", 0.3858, 0.0097, 0.3344]]}}, "values": {"formation_energy_eV_per_atom": -3.345, "energy_above_hull_meV_per_atom": 17, "band_gap_eV": 4.16, "gap_is_direct": false, "least_direct_gap_eV": 4.18, "density_g_per_cm3": 3.44, "volume_Å3_per_atom": 17.34, "magnetic_order": "ferromagnetic", "kind_of_order_is_decided_in_this_method": false, "net_moment_μB_per_formula_unit": 3.0, "dimensions_of_bonding": 3, "is_polar": false, "nearest_neighbours_Å": {"Cr–F": 1.92, "Mg–F": 2.0, "Cs–F": 2.97}, "neighbours": {"Cs": "6 F at 2.97 Å", "Mg": "6 F at 2.00 Å [MgF₆ octahedron, angles 77 to 96°]", "Cr": "6 F at 1.92 Å [CrF₆ octahedron, angles 81 to 96°]", "F": "1 Cr at 1.92 Å, 1 Mg at 2.00 Å and 1 Cs at 2.97 Å"}, "shortest_distances_of_other_pairs_Å": {"Mg–Cr": 3.02}, "lowest_mixture_of_other_formulas": [{"formula": "CsCrF4", "space_group": "P-62m", "share_of_atoms": 0.667, "formation_energy_eV_per_atom": -3.119, "structure_is_from": "the Materials Project"}, {"formula": "MgF2", "space_group": "P4_2/mnm", "share_of_atoms": 0.333, "formation_energy_eV_per_atom": -3.849, "structure_is_from": "the Materials Project"}], "energy_above_that_mixture_meV_per_atom": 17}, "notes_on_the_results": {"notes": ["The lowest orders that were compared lie within 1 meV per magnetic atom of each other, so in this method the crystal would order only below about 10 K, if at all, unless other pairs of spins couple more strongly.", "Through its 6 F, Mg shares edges with 3 Cr. Through its 6 F, Cr shares edges with 3 Mg. That count leaves out Cs.", "The magnetic order is undecided, since the lowest states are too close to rank with confidence.", "Occupations of the d shells' natural orbitals, out of 1 for each spin, with U = 1 eV on Cr: Cr, majority 0.97 × 3, 0.24 × 2 and minority 0.19 × 2, 0.09 × 2, 0.08.", "The band gap is indirect, from M to a point near k = (0.35, 0.31, 0.04). Both edges of the gap belong to the majority spin. The least direct gap within one spin lies at a point near k = (0.38, 0.25, 0.14). Here k is in the reciprocal axes of the conventional cell."]}, "run_times": {"relaxation_and_ground_state": ["The learned potential PET-OMat, first guess at the structure, which DFT may not use (9 atoms): 8 s on 4 vCPUs (Intel Xeon).", "r²SCAN+U single point, 7 runs (spin-polarised): from 7 s (9 atoms, 48 k-points, light settings) to 17 s (9 atoms, 294 k-points) on 4 vCPUs, summing to 83 s.", "r²SCAN+U single point (18 atoms, 147 k-points, spin-polarised): 9 s on 16 vCPUs (AMD EPYC).", "r²SCAN+U relaxation (9 atoms, 81 k-points, spin-polarised, 6 steps): 30 s on 4 vCPUs (Intel Xeon).", "r²SCAN+U single point (9 atoms, 48 k-points, light settings): 7 s on 4 vCPUs (AMD EPYC).", "r²SCAN+U single point with band energies (9 atoms, 294 k-points, bands at 68 k-points, spin-polarised): 9 s on 16 vCPUs (AMD EPYC).", "r²SCAN+U single point with band energies, 2 runs (9 atoms, 294 k-points, spin-polarised): 23 s (bands at 30 k-points) and 25 s (bands at 21 k-points) on 4 vCPUs.", "Together these used 17 vCPU-minutes."]}}